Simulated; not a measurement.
{"formula": "RbVWO6", "space_group": "P312", "property": "orbital make-up of the electronic states", "method": {"name": "r²SCAN, with Löwdin's projections of the states", "program": "our DFT code", "known_error": "In our tests on 61 crystals, our DFT code and VASP agreed within 0.05 eV on a centre and 1 point on a share nine times in ten, but another choice of orbitals often changes a share by 10 to 60% of itself, and typically moves a centre by 0.1 eV, or by 0.3 for an early metal's d and 0.7 for a metal's p."}, "notes": ["Our DFT code projects the states on free atoms' orbitals, made orthogonal by Löwdin's method, and our own script averages over energy, so counts and shares are approximate.", "A shell's centre is the mean energy of the middle 80% of its filled states, over all its element's atoms, and its marks are the means around their 10% and 90% points. Its count includes its share of the bonds, so a formally empty shell has one too.", "What a shell has below the lowest energy that is counted, as in the 2s bands of N, O and F, is left out, so its count can be short.", "Energies are from the valence-band top, and states are counted down to −12 eV, or −17 for Rb 4p. A shell may have gaps between its marks, so its centre is a mean and needn't be a level. Weight in a distant band can pull a mark far out, and the centre too.", "The shares of the highest filled and the lowest empty state are means over any states that are degenerate with them. Those within 0.3 eV can differ, since a flatter band nearby can outweigh that state.", "The rest of the states lies in shells that aren't named, such as most elements' outer s, or in no orbital, as between the atoms. Most metals' empty p shells aren't projected on, so their neighbours' counts and shares take in part of that weight.", "These states are calculated without spin–orbit coupling, which would split Rb 4p and W 5d.", "The remaining notes are on the crystal's structure and ground state.", "In our tests on thirteen oxides of pentavalent V, the gap in r²SCAN was from 13% narrower than the measured one to 30% wider, and more often wider."], "structure": {"cell": {"a": 5.109, "c": 6.218}, "sites": [["Rb", "1a", 0, 0, 0], ["V", "1d", "1/3", "2/3", 0.5], ["W", "1f", "2/3", "1/3", 0.5], ["O", "6l", 0.0059, 0.416, 0.6769]], "relaxed_in": "r²SCAN", "starting_structure": "a calculated one from the Alexandria database"}, "values": {"filled_shells": {"Rb 4p": {"electrons_per_atom": 6.0, "centre_eV": -7.89, "lower_mark_eV": -7.9, "upper_mark_eV": -7.7}, "V 3d": {"electrons_per_atom": 2.8, "centre_eV": -3.52, "lower_mark_eV": -4.9, "upper_mark_eV": -1.3}, "W 5d": {"electrons_per_atom": 3.0, "centre_eV": -4.27, "lower_mark_eV": -5.0, "upper_mark_eV": -1.9}, "O 2p": {"electrons_per_atom": 4.8, "centre_eV": -2.25, "lower_mark_eV": -4.7, "upper_mark_eV": -0.5}}, "shares_within_0.3_eV_of_the_valence_band_top_percent": {"O 2p": 96, "V 3d": 1, "the rest": 3}, "shares_within_0.3_eV_of_the_conduction_band_bottom_percent": {"V 3d": 71, "W 5d": 18, "O 2p": 10, "the rest": 1}, "shares_of_the_highest_filled_state_percent": {"O 2p": 97, "the rest": 3}, "shares_of_the_lowest_empty_state_percent": {"V 3d": 74, "W 5d": 22, "O 2p": 4}}, "ground_state": {"method": "r²SCAN", "program": "our DFT code", "energy_above_hull_meV_per_atom": 100, "magnetic_order": "none"}, "notes_on_the_results": {"notes": ["The highest energy at which Rb 4p holds most of the states is −7.78 eV, and the next band begins 2.70 eV above that."]}, "run_times": {"this_property": ["Our DFT code, r²SCAN single point with density of states (9 atoms, 144 k-points, 1,521-point k-mesh for the density of states): 7 s on 16 vCPUs (AMD EPYC)."]}}